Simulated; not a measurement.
{"formula": "Mg3Pt12Cu", "space_group": "P4/mmm", "property": "optical response and colour of a metal", "method": {"name": "r²SCAN", "program": "dft", "known_error": "In our tests on 21 metals, its reflectance near 633 nm missed the measured one by 4 percentage points in the median, but by 19 to 28 in copper, TiN and AuAl₂, and in an earlier test by 38 in VN."}, "notes": ["The spectrum is that of independent particles, without local fields or spin–orbit coupling. The free electrons' damping isn't calculated, but taken as 0.1 eV. The transitions between bands are smeared by 0.1 eV, and their lifetimes, which would smooth peaks and dips, are left out.", "A reflectance is a flat surface's at normal incidence, and the colour is that of its mirror reflection in daylight. They and ε are means over polarisations. The film is free-standing and has that mean ε, and the sunlight is AM1.5G. The sphere is far smaller than the wavelength, and a value for a range is a mean over photon energy.", "The lowest plasmon is taken as the first energy at which ε₁ rises through zero with an ε₂ under 2, or under 5 if that zero is sharp. The strongest peak of energy loss can lie far higher. Over 8 eV ε₁ often grazes zero, so the plasmon can be many eV wide, and another zero could have counted. Its energy hasn't been tested against measurement."], "structure": {"cell": {"a": 3.913, "c": 15.662}, "sites": [["Mg", "1a", 0, 0, 0], ["Mg", "2g", 0, 0, 0.2519], ["Pt", "1c", 0.5, 0.5, 0], ["Pt", "1d", 0.5, 0.5, 0.5], ["Pt", "2h", 0.5, 0.5, 0.2521], ["Pt", "4i", 0, 0.5, 0.1258], ["Pt", "4i", 0, 0.5, 0.3783], ["Cu", "1b", 0, 0, 0.5]], "relaxed_in": "r²SCAN", "starting_structure": "a calculated one from the Alexandria database"}, "values": {"unscreened_plasma_energy_of_free_electrons_eV": 5.56, "least_unscreened_plasma_energy_over_polarisations_eV": 5.28, "polarisation_of_plasmon_and_onset": "none, as they are those of the mean ε", "lowest_plasmon_eV": 20.95, "interband_onset_eV": null, "reflectance_percent": {"450 nm": 63, "550 nm": 66, "633 nm": 69, "650 nm": 70}, "permittivity_at_633_nm": {"ε1": -14, "ε2": 22}, "interband_ε2": {"0.5 eV": 70, "0.75 eV": 51, "1 eV": 54, "1.25 eV": 38, "1.5 eV": 29, "2 eV": 21, "3 eV": 12, "5 eV": 4.7}, "plasmonic_quality_−ε1/ε2_at_633_nm": 0.64, "colour_CIELAB": {"L*": 85, "a*": 1, "b*": 3, "C*": 3}, "sunlight_absorbed_by_an_opaque_piece_percent": 28, "daylight_through_a_10_nm_film_percent": 20, "width_of_hyperbolic_range_eV": 0.0, "absorption_of_a_small_sphere_in_water_um2_per_um3": {"400 to 700 nm": 15, "700 to 1350 nm": 3.2}, "mean_interband_ε2_from_800_to_2500_nm": 46}, "ground_state": {"method": "r²SCAN", "program": "dft", "energy_above_hull_meV_per_atom": 0, "magnetic_order": "none"}, "notes_on_the_results": {"notes": ["The free electrons' plasma energy is 5.56 eV (5.7 across c and 5.3 along c). The mean ε₁ first rises through zero at 7.21 eV, but with an ε₂ of 3.7 that is too damped to count as a plasmon. With such a loss a zero counts only if its width is under a fifth of its energy, and this one's width is 3.68 eV. The lowest zero that is sharp, or has little loss, is the plasmon at 20.95 eV.", "The mean ε₂ of the transitions between bands is already over 1 at 0.3 eV, the lowest energy that is looked at, so no onset is given. A clear window, in which it stays under 1 just above the plasmon, is looked for only where the plasmon lies under 5 eV.", "Between 0.5 and 5 eV, a small sphere of it in water absorbs with its most prominent peak at 4.80 eV, where its cross-section for each volume is 105 μm² per μm³ and ε is −2.3 + 4.6i. The sphere's plasmon needs ε₁ near −3.5 and a small ε₂."]}, "run_times": {"this_property": ["r²SCAN single point with independent-particle optics (16 atoms, 256 k-points, 128-point k-mesh for the optics, 270 bands, k·p interpolation between the k-points): 4.5 min on 4 vCPUs (Intel Xeon)."]}}